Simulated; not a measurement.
{"formula": "Ba2B4Se13", "space_group": "P2_1/c", "property": "Bader charges", "method": {"name": "r²SCAN, with Bader's analysis of the density", "program": "our DFT code", "known_error": "In our tests on over 100 crystals, our DFT code's and VASP's mean charges of an element differed by 0.01 e in the median, and by about 0.3 e at most, in perchlorates, where our DFT code's match a calculation with all the electrons."}, "notes": ["Sites are numbered by element in the order of the structure's list, and are given only where an element's atoms differ by 0.05 e or more.", "A Bader charge is not an oxidation state: in a salt it's usually smaller, and in an alloy it also counts how the atoms share the space.", "Our own script averages the atoms' charges, and gives any maximum of the density on a bond between two like atoms of a non-metal or metalloid to those atoms.", "The remaining notes are on the crystal's structure and ground state.", "The gap in r²SCAN is typically 20 to 30% too narrow, by our tests."], "values": {"mean_charges_e": {"Ba": 1.51, "B": 0.84, "Se": -0.49}, "charges_of_unlike_sites_e": {"B1": 0.82, "B2": 0.85, "B3": 0.8, "B4": 0.88, "Se1": -0.45, "Se2": -0.66, "Se3": -0.42, "Se4": -0.73, "Se5": -0.46, "Se6": -0.38, "Se7": -0.45, "Se8": -0.37, "Se9": -0.51, "Se10": -0.62, "Se11": -0.43, "Se12": -0.5, "Se13": -0.39}, "mean_basin_volumes_Å3": {"Ba": 28.6, "B": 6.4, "Se": 30.7}}, "structure": {"cell": {"a": 12.89, "b": 11.791, "c": 13.103, "beta": 103.54}, "sites": [["Ba", "4e", 0.1028, 0.1008, 0.2197], ["Ba", "4e", 0.3624, 0.5909, 0.1081], ["B", "4e", 0.0299, 0.726, 0.0876], ["B", "4e", 0.2167, 0.2204, 0.52], ["B", "4e", 0.2368, 0.7314, 0.2948], ["B", "4e", 0.4842, 0.7269, 0.3993], ["Se", "4e", 0.0395, 0.1501, 0.8381], ["Se", "4e", 0.0864, 0.1153, 0.4878], ["Se", "4e", 0.1026, 0.6823, 0.4905], ["Se", "4e", 0.1323, 0.6254, 0.1951], ["Se", "4e", 0.1655, 0.6734, 0.8915], ["Se", "4e", 0.1849, 0.1131, 0.9844], ["Se", "4e", 0.2821, 0.2061, 0.6777], ["Se", "4e", 0.2976, 0.6422, 0.7144], ["Se", "4e", 0.3107, 0.1433, 0.433], ["Se", "4e", 0.3543, 0.621, 0.3706], ["Se", "4e", 0.419, 0.1545, 0.1857], ["Se", "4e", 0.4415, 0.6087, 0.8637], ["Se", "4e", 0.4552, 0.2255, 0.9426]], "relaxed_in": "r²SCAN", "starting_structure": "a measured one from the Crystallography Open Database"}, "ground_state": {"method": "r²SCAN", "program": "our DFT code", "energy_above_hull_meV_per_atom": 0, "magnetic_order": "none"}, "run_times": {"this_property": ["Our DFT code, r²SCAN single point with Bader charges (76 atoms, 24 k-points): 2.1 min on 16 vCPUs (AMD EPYC)."]}}